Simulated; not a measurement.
{"formula": "Cu5PdCl12", "space_group": "P-1", "property": "refractive index and optical absorption", "method": {"name": "r²SCAN+rVV10 by independent particles, moved to HSE06's gap, without excitons, local fields, phonons or spin–orbit coupling", "program": "dft", "known_error": "We have no test on magnets, and in our tests on 54 other crystals with direct gaps over 1.2 eV, it missed the refractive index measured below the gap by 3% on average."}, "notes": ["The onsets share the error of HSE06's gap. In our tests on 44 magnetic insulators of 3d metals, HSE06 missed the measured gap, mostly an edge of absorption, by 0.7 eV on average, and was usually too wide.", "The remaining notes are on the crystal's structure and ground state.", "r²SCAN binds monovalent Cu in halides too weakly against divalent Cu and the metal, by 0.3 to 0.5 eV for each Cu atom in our tests against measurement. So it makes the real CuCl, CuBr and CuI unstable, and halides with less Cu too stable.", "A non-collinear magnetic order, of which none was calculated, may be lower.", "Without a U, the gap in r²SCAN+rVV10 of a compound with moments on an open d shell can be several times too narrow.", "r²SCAN+rVV10 can choose the wrong magnetic order, or give one to a crystal that really has none."], "caution": "Some of these results are doubtful; see the notes after them.", "structure": {"cell": {"a": 6.036, "b": 6.035, "c": 11.569, "alpha": 80.32, "beta": 86.27, "gamma": 69.64}, "sites": [["Cu", "1a", 0, 0, 0], ["Cu", "2i", 0.3323, 0.3333, 0.0004], ["Cu", "2i", 0.3364, 0.8364, 0.4999], ["Pd", "1g", 0, 0.5, 0.5], ["Cl", "2i", 0.0477, 0.2467, 0.1186], ["Cl", "2i", 0.0584, 0.8218, 0.3796], ["Cl", "2i", 0.2818, 0.5186, 0.6204], ["Cl", "2i", 0.2849, 0.0883, 0.8825], ["Cl", "2i", 0.3809, 0.5807, 0.1176], ["Cl", "2i", 0.4169, 0.1256, 0.3722]], "relaxed_in": "r²SCAN+rVV10", "starting_structure": "a calculated one from the Alexandria database"}, "values": {"refractive_index_at_long_wavelengths": 2.04, "electronic_permittivity": 4.15, "refractive_index_at_589_nm": 2.18, "refractive_index_at_589_nm_by_polarisation": {"at 55° from b": 1.93, "nearly perpendicular to the ab plane": 2.13, "at 35° from b": 2.46}, "birefringence_at_long_wavelengths": 0.419, "birefringence_at_589_nm": 0.534, "abbe_number": null, "onset_of_direct_absorption_at_1_per_μm_eV": 2.43, "onset_above_band_gap_eV": 0.02, "onset_of_direct_absorption_at_10_per_μm_eV": 2.97, "direct_absorption_at_589_nm_per_μm": 0, "efficiency_of_an_ideal_solar_cell_0.5_μm_thick_by_direct_absorption_percent": 13.5}, "ground_state": {"method": "r²SCAN+rVV10", "program": "dft", "energy_above_hull_meV_per_atom": 9, "magnetic_order": "antiferromagnetic"}, "notes_on_the_results": {"notes": ["Every transition is moved up by 1.73 eV, which makes the least direct gap 2.42 eV, as in HSE06. That is also its band gap, to within 0.02 eV. The calculated cell, of 36 atoms, is nearly 6 copies of a smaller one, whose bands it folds together, so the least direct gap here may be an indirect gap of that smaller cell.", "The transition across r²SCAN+rVV10's least direct gap is forbidden or nearly so: its Kane energy 2|p|²/m is under 0.01 eV. No transition at that point up to 3.0 eV higher has a mean Kane energy of 1 eV.", "The polarisations' onsets lie close together: their spread, from where one reaches 1 per μm to where all do, is 0.06 eV.", "Up to 9 eV, the mean ε₂, smoothed by 0.1 eV, has 5 peaks, of which the lowest in energy and the most prominent are 0.73 at 2.6 eV, 3.1 at 3.2 eV, 3.8 at 4.6 eV and 2.3 at 5.8 eV.", "The mean index rises by 0.2485 from 656 to 486 nm, for an Abbe number of 4.8, which doesn't count, since the crystal absorbs at or near those wavelengths.", "Sunlight (AM1.5G) offers 7.4 mA/cm² above the band gap of 2.41 eV, of which a film 500 nm thick on a mirror, with no reflection at its front, absorbs 7.0. With only the radiative loss of a perfect absorber with that gap, a film's efficiency would be 13.5%. That is as uncertain as the absorption near the edge.", "The shift exceeds the gap that it corrects, so the strength of the absorption near the edge is uncertain. Where that absorption is strong, the index is uncertain too, even at long wavelengths. In a magnet one shift for all transitions is crude, and those within an ion's own shell, which colour many such crystals, are missing. Local fields would lower the index and the absorption most for light polarised perpendicular to its chains."]}, "run_times": {"this_property": ["HSE06 single point with band energies (36 atoms, 12 k-points, bands at 8 k-points, spin-polarised): 2.5 min on 32 vCPUs (Intel Xeon).", "r²SCAN+rVV10 single point with independent-particle optics (36 atoms, 54 k-points, 353 bands, k·p interpolation between the k-points, spin-polarised): 5.4 min on 16 vCPUs (Intel Xeon).", "r²SCAN+rVV10 single point with independent-particle optics (36 atoms, 54 k-points, 1 k-point for the optics, 61 empty bands, spin-polarised): 84 s on 16 vCPUs (AMD EPYC).", "Together these used 3.2 vCPU-hours."]}}